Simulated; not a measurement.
{"formula": "Y2ZnCrO6", "space_group": "P-1", "property": "relaxed structure and formation energy", "method": {"name": "r²SCAN+U (U = 1 eV on Cr)", "program": "dft", "known_error": "On oxides and halides with a U in our tests, it missed measured formation enthalpies by 0.03 eV per atom and volumes by 1% on average. Its competing phases and elements may have used any of our builds. Put on one zero, their energies agreed within 0.13 meV per atom in nine of ten, but about one magnetic run in fifty ended in another state."}, "notes": ["The hull is built from a list of measured and predicted phases of these elements, in the same method. Most of those were relaxed by a learned potential and then loosely by DFT, which in a few left the potential's cell as it was.", "The energies of the metals with a U, and of O₂, F₂ and Cl₂, each have a shift that is fitted to measured formation enthalpies.", "A label such as O1 counts that element's sites, in the structure's order.", "The formation energy is relative to hcp Y (ferromagnetic in r²SCAN, unlike the real metal; the moments lower that metal by about 40 meV per Y atom), hcp Zn, Cr's fitted energy and O₂'s fitted energy.", "Our list of phases has no other structure of this formula, so none was compared.", "r²SCAN+U can choose the wrong magnetic order, or give one to a crystal that really has none.", "With a U, an order of the d orbitals can distort a crystal far more than it really does."], "caution": "Some of these results are doubtful; see the notes after them.", "structure": {"cell": {"a": 5.354, "b": 5.363, "c": 5.389, "alpha": 90.97, "beta": 119.02, "gamma": 118.95}, "sites": [["Y", "2i", 0.498, 0.2461, 0.7239], ["Zn", "1a", 0, 0, 0], ["Cr", "1g", 0, 0.5, 0.5], ["O", "2i", 0.1272, 0.8141, 0.3229], ["O", "2i", 0.137, 0.3285, 0.3266], ["O", "2i", 0.4632, 0.7378, 0.8458]], "relaxed_in": "r²SCAN+U (U = 1 eV on Cr)", "before_relaxation": {"source": "a guess, made by putting other elements into a known structure and scaling its cell", "space_group": "R-3", "cell": {"a": 5.503, "c": 13.059}, "sites": [["Y", "6c", 0, 0, 0.2511], ["Zn", "3a", 0, 0, 0], ["Cr", "3b", 0, 0, 0.5], ["O", "18f", 0.017, 0.4421, 0.2478]]}}, "values": {"formation_energy_eV_per_atom": -2.894, "energy_above_hull_meV_per_atom": 85, "band_gap_eV": 0.7, "gap_is_direct": false, "least_direct_gap_eV": 0.71, "density_g_per_cm3": 5.81, "volume_Å3_per_atom": 11.18, "magnetic_order": "ferromagnetic", "kind_of_order_is_decided_in_this_method": false, "net_moment_μB_per_formula_unit": 2.0, "dimensions_of_bonding": 3, "is_polar": false, "nearest_neighbours_Å": {"Cr–O": 1.88, "Zn–O": 2.01, "Y–O": 2.22}, "neighbours": {"Y": "7 O (5 at 2.22 to 2.31 and 2 at 2.75 to 2.82 Å) [2 more O at 3.08 to 3.17 Å]", "Zn": "6 O (2 at 2.01, 2 at 2.03 and 2 at 2.16 Å) [ZnO₆ octahedron, angles 85 to 95°]", "Cr": "6 O (2 at 1.88, 2 at 1.90 and 2 at 1.95 Å) [CrO₆ octahedron, angles 87 to 93°]", "O1": "1 Cr at 1.95 Å, 1 Zn at 2.01 Å (Cr–O–Zn 151°) and 2 Y at 2.28 and 2.30 Å", "O2": "1 Cr at 1.88 Å, 1 Zn at 2.03 Å (Cr–O–Zn 149°) and 2 Y at 2.31 Å", "O3": "1 Cr at 1.90 Å, 1 Zn at 2.16 Å and 3 Y (1 at 2.22, 1 at 2.75 and 1 at 2.82 Å)"}, "shortest_distances_of_other_pairs_Å": {"Y–Cr": 3.19, "Y–Zn": 3.22, "Y–Y": 3.56, "Zn–Cr": 3.77}, "lowest_mixture_of_other_formulas": [{"formula": "Y5Cr2O12", "space_group": "C2", "share_of_atoms": 0.633, "formation_energy_eV_per_atom": -3.315, "structure_is_by_analogy": true}, {"formula": "ZnO", "space_group": "P6_3mc", "share_of_atoms": 0.2, "formation_energy_eV_per_atom": -1.71, "structure_is_from": "the Materials Project"}, {"formula": "YCrO3", "space_group": "Pnma", "share_of_atoms": 0.167, "formation_energy_eV_per_atom": -3.226, "structure_is_from": "the Materials Project"}], "energy_above_that_mixture_meV_per_atom": 85}, "notes_on_the_results": {"notes": ["DFT reaches this structure both by itself and after a learned potential has taken the relaxation's first steps. No distortion of lower symmetry was looked for, except any that an order of spins or orbitals brings, so the crystal may be unstable against one.", "Opposed spins lay about as low or lower in the rougher runs, and that order may not have been relaxed in the structure by which parallel spins then gained, so the kind of order isn't decided.", "The crystal's relaxation began in space group R-3 with 10 atoms in the primitive cell, and didn't keep that symmetry.", "Through its 7 O, Y shares edges with 4 Y, 3 Zn and 3 Cr, and corners with 2 Y, 1 Zn and 1 Cr. Through its 6 O, Zn shares edges with 6 Y, and corners with 2 Y and 6 Cr. Through its 6 O, Cr shares edges with 6 Y, and corners with 2 Y and 6 Zn.", "Occupations of the d shells' natural orbitals, out of 1 for each spin, with U = 1 eV on Cr: Cr, majority 0.98 × 2, 0.44, 0.36, 0.33 and minority 0.34, 0.32, 0.20, 0.15, 0.14.", "The electrons with a U may settle in several states, and this is the lowest that a search found in this cell. The orbitals with a U have less symmetry than the starting structure, and the atoms were free to follow.", "The band gap is indirect, from a point near k = (0.14, 0.33, −0.62) to the zone-boundary point k = (0, 0.5, −0.5). At their nearest, the two edges' k-points lie 0.25 Å⁻¹ apart. Both edges of the gap belong to the majority spin. The least direct gap within one spin lies at the zone-boundary point k = (0, 0.5, −0.5). Here k is in the reciprocal axes of the conventional cell.", "In our tests on oxides of tetravalent or pentavalent Cr, so narrow a gap in r²SCAN with a U was typically a quarter of HSE06's. So it may be several times too narrow, though the only one that we could set against measurement was too wide."]}, "run_times": {"relaxation_and_ground_state": ["The learned potential PET-OMat, first guess at the structure, which DFT may not use (10 atoms): 12 s on 4 vCPUs (Intel Xeon).", "r²SCAN+U single point, 3 runs (10 atoms, spin-polarised): from 18 s (98 k-points) to 24 s (6×6×6 k-mesh, light settings) on 4 vCPUs (AMD EPYC), summing to 62 s.", "r²SCAN+U search for the lowest filling of the orbitals, 4 runs (spin-polarised, light settings): from 17 s (20 atoms, 12 k-points) to 3.7 min (10 atoms, 3×3×3 k-mesh) on 4 vCPUs, summing to 7.1 min.", "r²SCAN+U single point, 19 runs: from 9 s (10 atoms, 162 k-points, light settings) to 2.8 min (10 atoms, 80 k-points, spin-polarised) on 4 vCPUs, summing to 10 min.", "r²SCAN+U single point, 28 runs (spin-polarised): from 8 s (20 atoms, 108 k-points, light settings) to 1.9 min (40 atoms, 128 k-points) on 16 vCPUs (AMD EPYC), summing to 11 min.", "r²SCAN+U relaxation, 8 runs (spin-polarised): from 13 s (10 atoms, 162 k-points, 6 steps) to 2.8 min (20 atoms, 256 k-points, 14 steps) on 16 vCPUs (AMD EPYC), summing to 6.5 min.", "r²SCAN+U relaxation (10 atoms, 80 k-points, spin-polarised, 6 steps): 16 s on 4 vCPUs (AMD EPYC).", "r²SCAN+U single point with band energies, 2 runs (10 atoms, 7×7×7 k-mesh, spin-polarised): 17 s (bands at 22 k-points) and 28 s (bands at 507 k-points) on 16 vCPUs (AMD EPYC).", "Together these used 6.0 vCPU-hours."]}}